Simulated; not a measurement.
{"formula": "Sr2LaAl9", "space_group": "R-3m", "property": "optical response and colour of a metal", "method": {"name": "r²SCAN", "program": "dft", "known_error": "In our tests on 21 metals, its reflectance near 633 nm missed the measured one by 4 percentage points in the median, but by 19 to 28 in copper, TiN and AuAl₂, and in an earlier test by 38 in VN."}, "notes": ["The spectrum is that of independent particles, without local fields or spin–orbit coupling. The free electrons' damping isn't calculated, but taken as 0.1 eV. The transitions between bands are smeared by 0.1 eV, and their lifetimes, which would smooth peaks and dips, are left out.", "A reflectance is a flat surface's at normal incidence, and the colour is that of its mirror reflection in daylight. They and ε are means over polarisations. The film is free-standing and has that mean ε, and the sunlight is AM1.5G. The sphere is far smaller than the wavelength, and a value for a range is a mean over photon energy. The dip is the lowest clear local minimum from 390 to 750 nm, and its place is only rough.", "r²SCAN misplaces the f levels of La, so the transitions from or to them are unreliable.", "The lowest plasmon is taken as the first energy at which ε₁ rises through zero with an ε₂ under 2, or under 5 if that zero is sharp. The strongest peak of energy loss can lie far higher. Over 8 eV ε₁ often grazes zero, so the plasmon can be many eV wide, and another zero could have counted. Its energy hasn't been tested against measurement."], "values": {"unscreened_plasma_energy_of_free_electrons_eV": 3.73, "least_unscreened_plasma_energy_over_polarisations_eV": 3.37, "polarisation_of_plasmon_and_onset": "across c", "lowest_plasmon_eV": 13.16, "interband_onset_eV": null, "reflectance_percent": {"450 nm": 62, "550 nm": 63, "633 nm": 67, "650 nm": 66}, "permittivity_at_633_nm": {"ε1": -11, "ε2": 28}, "dip_in_reflectance": {"wavelength_nm": 430, "reflectance_percent": 61}, "interband_ε2": {"0.5 eV": 98, "0.75 eV": 72, "1 eV": 58, "1.25 eV": 43, "1.5 eV": 36, "2 eV": 26, "3 eV": 17, "5 eV": 4.6}, "plasmonic_quality_−ε1/ε2_at_633_nm": 0.39, "colour_CIELAB": {"L*": 84, "a*": 1, "b*": 2, "C*": 2}, "sunlight_absorbed_by_an_opaque_piece_percent": 32, "daylight_through_a_10_nm_film_percent": 17, "width_of_hyperbolic_range_eV": 0.0, "absorption_of_a_small_sphere_in_water_um2_per_um3": {"400 to 700 nm": 12, "700 to 1350 nm": 3.6}, "mean_interband_ε2_from_800_to_2500_nm": 58}, "structure": {"cell": {"a": 5.76, "c": 27.08}, "sites": [["Sr", "6c", 0, 0, 0.142], ["La", "3a", 0, 0, 0], ["Al", "3b", 0, 0, 0.5], ["Al", "6c", 0, 0, 0.335], ["Al", "18h", 0.1646, 0.8354, 0.2537]], "relaxed_in": "r²SCAN", "starting_structure": "a calculated one from the Alexandria database"}, "ground_state": {"method": "r²SCAN", "program": "dft", "energy_above_hull_meV_per_atom": 41, "magnetic_order": "none"}, "notes_on_the_results": {"notes": ["The free electrons' plasma energy is 3.73 eV (3.9 across c and 3.4 along c). The plasmon is given for light polarised across c, where the crystal conducts best. With the transitions between bands, the lowest plasmon lies at 13.16 eV, where that polarisation's ε₁ rises through zero and ε₂, with the free electrons' part, is 0.13.", "For light polarised across c, the ε₂ of the transitions between bands is already over 1 at 0.3 eV, the lowest energy that is looked at, so no onset is given. A clear window, in which it stays under 1 just above the plasmon, is looked for only where the plasmon lies under 5 eV.", "At 633 nm, depending on the polarisation, it reflects 65% across c and 69% along c, a contrast of 3 points by the unrounded values.", "The absorption of a small sphere of it in water has no strong, clear peak between 0.5 and 5 eV, but rises to 81 μm² per μm³ by 5 eV. The sphere's plasmon needs ε₁ near −3.5 and a small ε₂.", "From 0.63 eV to 0.79 eV, ε₁ is negative for one polarisation and positive for another. But to count as hyperbolic it has to be larger in size than ε₂ in both, and no such range is 0.05 eV wide. Within that stretch it comes nearest at 0.72 eV, where ε is −21 + 75i across c and 2.2 + 84i along c."]}, "run_times": {"this_property": ["r²SCAN single point with independent-particle optics (12 atoms, 256 k-points, 128 bands, k·p interpolation between the k-points): 86 s on 4 vCPUs (AMD EPYC)."]}}